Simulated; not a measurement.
{"formula": "Ti3MoGa", "space_group": "C2/m", "property": "relaxed structure and formation energy", "method": {"name": "r²SCAN", "program": "dft", "known_error": "On alloys and other crystals with few anions or none in our tests, it missed measured formation enthalpies by 0.05 eV per atom and volumes by 1.5% on average. Its competing phases and elements may have used any of our builds. Put on one zero, their energies agreed within 0.13 meV per atom in nine of ten, but about one magnetic run in fifty ended in another state."}, "notes": ["A learned potential took the relaxation's first steps, and DFT finished it. No distortion of lower symmetry was looked for, except any that an order of spins or orbitals brings, so the crystal may be unstable against one.", "The hull is built from a list of measured and predicted phases of these elements, in the same method. Most of those were relaxed by a learned potential and then loosely by DFT, which in a few left the potential's cell as it was.", "In our tests the cohesive energies of 22 transition metals missed by 0.4 eV per atom on average, and a compound carries its elements' errors in proportion.", "The states at the Fermi level are averaged over about 0.1 eV.", "A label such as Ti1 counts that element's sites, in the structure's order.", "The formation energy is relative to ω-Ti (lower in r²SCAN than its usual form), bcc Mo and α-Ga.", "Our list of phases has no other structure of this formula, so none was compared.", "r²SCAN can give a metal moments that are too large, or that the real one lacks, and can choose the wrong order."], "structure": {"cell": {"a": 13.579, "b": 4.303, "c": 5.519, "beta": 93.84}, "sites": [["Ti", "4i", 0.0013, 0, 0.2484], ["Ti", "4i", 0.205, 0, 0.6748], ["Ti", "4i", 0.3884, 0, 0.0262], ["Mo", "4i", 0.1942, 0, 0.1666], ["Ga", "4i", 0.3947, 0, 0.5215]], "relaxed_in": "r²SCAN", "before_relaxation": {"source": "a calculated one from the Alexandria database", "space_group": "C2/m", "cell": {"a": 13.588, "b": 4.315, "c": 5.528, "beta": 93.44}, "sites": [["Ti", "4i", 0.0012, 0, 0.2439], ["Ti", "4i", 0.2048, 0, 0.6717], ["Ti", "4i", 0.3883, 0, 0.0287], ["Mo", "4i", 0.1937, 0, 0.1659], ["Ga", "4i", 0.3968, 0, 0.5244]]}}, "values": {"formation_energy_eV_per_atom": -0.268, "energy_above_hull_meV_per_atom": 74, "cohesive_energy_eV_per_atom": 4.77, "band_gap_eV": 0.0, "states_at_fermi_level_per_eV_per_atom": 0.73, "unenhanced_sommerfeld_coefficient_mJ_per_K2_per_mol_of_atoms": 1.72, "density_g_per_cm3": 6.38, "volume_Å3_per_atom": 16.09, "magnetic_order": "antiferromagnetic", "kind_of_order_is_decided_in_this_method": true, "net_moment_μB_per_formula_unit": 0.0, "dimensions_of_bonding": 3, "is_polar": false, "nearest_neighbours_Å": {"Ti–Mo": 2.62, "Ti–Ga": 2.73}, "neighbours": {"Ti1": "2 Mo at 2.69 and 3.39 Å, 7 Ti at 2.74 to 3.08 Å and 4 Ga (2 at 2.83 and 2 at 3.05 Å)", "Ti2": "4 Mo (2 at 2.67, 1 at 2.73 and 1 at 2.80 Å), 3 Ga (2 at 2.73 and 1 at 2.76 Å) and 6 Ti at 2.86 to 3.19 Å", "Ti3": "3 Mo (2 at 2.62 and 1 at 2.80 Å), 2 Ga at 2.73 and 2.79 Å and 8 Ti at 2.87 to 3.08 Å", "Mo": "9 Ti (8 at 2.62 to 2.80 and 1 at 3.39 Å), 3 Ga (2 at 3.05 and 1 at 3.24 Å) and 2 Mo at 3.27 Å", "Ga": "9 Ti at 2.73 to 3.05 Å, 1 Ga at 2.89 Å and 2 Mo at 3.05 Å"}, "lowest_mixture_of_other_formulas": [{"formula": "Ti2MoGa", "space_group": "Cmcm", "share_of_atoms": 0.8, "formation_energy_eV_per_atom": -0.426, "structure_is_from": "our own calculations"}, {"formula": "Ti", "share_of_atoms": 0.2}], "energy_above_that_mixture_meV_per_atom": 74}, "run_times": {"relaxation_and_ground_state": ["The learned potential PET-MAD, first guess at the structure, which DFT may not use (10 atoms): 12 s on 4 vCPUs (AMD EPYC).", "r²SCAN single point, 2 runs (10 atoms): 17 s (192 k-points, light settings) and 20 s (64 k-points, spin-polarised) on 4 vCPUs (Intel Xeon).", "r²SCAN single point, 16 runs (spin-polarised): from 4 s (10 atoms, 200 k-points, light settings) to 71 s (20 atoms, 288 k-points) on 16 vCPUs, summing to 6.4 min.", "r²SCAN relaxation, 3 runs (spin-polarised): from 27 s (20 atoms, 120 k-points, 7 steps) to 64 s (10 atoms, 240 k-points, 8 steps) on 16 vCPUs, summing to 2.6 min.", "r²SCAN single point, 4 runs (spin-polarised, light settings): from 65 s to 3.2 min (both of those: 20 atoms, 120 k-points) on 16 vCPUs (Intel Xeon), summing to 7.2 min.", "r²SCAN single point with band energies (20 atoms, 288 k-points, bands at 434 k-points, spin-polarised): 3.0 min on 16 vCPUs (Intel Xeon).", "Together these used 5.2 vCPU-hours."]}}